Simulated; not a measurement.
{"conductor": "TiN (rock salt)", "space_group": "Fm-3m (225)", "shape": "a free-standing (100) film", "atoms_in_the_bare_cut's_repeat": "Ti3N3", "cover_on_the_upper_face": "F", "nominal_thickness_nm_at_r²SCAN's_lattice": 0.64, "series": ["The (100) films of TiN (rock salt), with F on the upper face", "Covers on the 0.64 nm (100) film of TiN (rock salt)"], "about": "The ballistic conductance counts the channels that are open along the current, with the atoms at rest. It's the most that this perfect periodic structure could pass, with ideal contacts, and isn't a resistivity: a real line conducts far less once it's longer than a mean free path, and roughness can scatter its surface's states most.", "method": "Plane-wave PAW DFT in VASP, in r²SCAN, PBEsol and RPBE, at 450 eV, with the datasets N, F and Ti_pv, about 13 Å of vacuum and no dipole correction. The structure is r²SCAN's, and in PBEsol and RPBE it's scaled evenly to that method's own bulk volume, without being relaxed again. The self-consistent run, which gives the work function, has a Gaussian smearing of 0.06 eV, and k-points that span 60 Å or more. In its fixed potential we took the bands and their slopes at 466 k-points in r²SCAN, on a mesh that is 3 times as fine near the Fermi level. Our own script then continued each level linearly across its cell of that mesh, found the chemical potential at 300 K, and averaged the number of open channels over the electrons' energies. The bulk's values are calculated likewise, along the same direction. The nominal thickness is that of a layer that holds the conductor's atoms at the bulk's mean volume for an atom. The adsorption energy is over the bare film and half of a molecule of F2, at 0 K and with no zero-point energy, so a negative one binds. 1 fΩ m² is 10⁻¹⁵ Ω m², and one quantum is 77.5 µS.", "structure_found_by": "It's a flat cut through the crystal. It keeps r²SCAN's bulk lattice along its plane, in the shortest repeat. PBEsol relaxed all its atoms, both as cut and from a shaken start with no symmetry. The shaken one ended no lower, to within 4 meV, so r²SCAN then relaxed the other. Longer repeats and other packings weren't searched, so it needn't be the lowest form, and a real film might reconstruct or break up. One F atom in each 2 of those repeats was then set on the upper face at 6 places in turn, and the whole film was shaken and relaxed in PBEsol. Those ended up to 0.00 eV apart, and r²SCAN relaxed the lowest, in any symmetry that it nearly had and that cost it no energy. Other coverages, other orders and starts beneath the face weren't tried. The cover has one atom in every 2 repeats of the bare film, or 5.6 per nm². It's perfectly ordered, so it changes the bands but scatters nothing. Its atoms lie 4.2 Å apart, in rows that are 4.2 Å apart and run at 45° to [011] and 0° to [001]. r²SCAN's relaxation has 0.1 eV of smearing, and k-points that span 40 Å or more. With those it also tried a start with parallel moments and one with mixed signs. No moment of 0.1 μB stayed that lowers the cell by 3 meV, so the final runs start with no spin.", "tests": "Our sums gave free electrons' exact conductance within 1% in one, two and three dimensions, but they can miscount at a node or a small gap, usually upwards, unless the mesh there is very fine. Several metals' bulk conductances are within about 1% of those that a second code, our DFT code, gave by another method, and CoSi's and CuAl2's within 3%. A finer mesh moved most tested bulks' by at most about 1%. In seven films, of Cu, Ru, Mo, NiAl, MoP, CoSi and NbAs, a cutoff of 600 eV, 5 Å more vacuum, denser k-points or a finer mesh for the bands moved r²SCAN's conductance by at most 1.1%, its excess energy by 0.4% and its work function by 0.03 eV (0.7%). ", "lab_check": "The conductance hasn't been checked against measurements. The work functions missed our check, on 24 clean faces of ten elements, in films of 1.5 nm or more, against Derry, Kern and Worth's recommended values (as arXiv:1902.07811 quotes them). On average r²SCAN's were 0.28 eV (5.9%) off, PBEsol's 0.20 eV (4.2%) and RPBE's 0.41 eV (8.7%), mostly too low, where our mark was 5%. Their changes between faces were 38 to 43% off, against a mark of 35%, though about 89% had the right sign.", "results": {"r²SCAN": {"ballistic_conductance_along": {"[011]": {"in_quanta_of_2e2_over_h_per_nm_of_width": 7.3, "per_area_of_the_cross_section_per_fOhm_m2": 0.89, "the_bulk's_per_fOhm_m2": 1.26, "over_the_bulk's": 0.708, "over_the_bare_film's": 0.758, "quanta_with_the_chemical_potential_shifted_by_eV": {"-0.2": 7.23, "-0.1": 7.2, "+0.1": 7.66, "+0.2": 8.75}, "conductivity_over_the_bulk's_if_all_states_had_one_lifetime": 0.62}, "[001]": {"in_quanta_of_2e2_over_h_per_nm_of_width": 6.86, "per_area_of_the_cross_section_per_fOhm_m2": 0.837, "the_bulk's_per_fOhm_m2": 1.13, "over_the_bulk's": 0.743, "over_the_bare_film's": 0.781, "quanta_with_the_chemical_potential_shifted_by_eV": {"-0.2": 6.92, "-0.1": 6.82, "+0.1": 6.93, "+0.2": 7.77}, "conductivity_over_the_bulk's_if_all_states_had_one_lifetime": 0.62}}, "density_of_states_at_the_chemical_potential_per_eV_and_atom_of_the_conductor": 0.335, "the_bulk's_density_of_states": 0.409, "mean_of_the_two_faces'_work_functions_eV": 4.12, "adsorption_energy_eV_per_atom": -4.41}, "PBEsol": {"lengths_scaled_by": 0.9933, "ballistic_conductance_along": {"[011]": {"in_quanta_of_2e2_over_h_per_nm_of_width": 7.33, "per_area_of_the_cross_section_per_fOhm_m2": 0.9, "the_bulk's_per_fOhm_m2": 1.27, "over_the_bulk's": 0.71, "over_the_bare_film's": 0.755, "quanta_with_the_chemical_potential_shifted_by_eV": {"-0.2": 7.28, "-0.1": 7.24, "+0.1": 7.65, "+0.2": 8.49}, "conductivity_over_the_bulk's_if_all_states_had_one_lifetime": 0.622}, "[001]": {"in_quanta_of_2e2_over_h_per_nm_of_width": 6.86, "per_area_of_the_cross_section_per_fOhm_m2": 0.842, "the_bulk's_per_fOhm_m2": 1.13, "over_the_bulk's": 0.744, "over_the_bare_film's": 0.777, "quanta_with_the_chemical_potential_shifted_by_eV": {"-0.2": 6.96, "-0.1": 6.84, "+0.1": 6.92, "+0.2": 7.54}, "conductivity_over_the_bulk's_if_all_states_had_one_lifetime": 0.622}}, "density_of_states_at_the_chemical_potential_per_eV_and_atom_of_the_conductor": 0.324, "the_bulk's_density_of_states": 0.404, "mean_of_the_two_faces'_work_functions_eV": 4.2, "adsorption_energy_eV_per_atom": -4.0}, "RPBE": {"lengths_scaled_by": 1.0095, "ballistic_conductance_along": {"[011]": {"in_quanta_of_2e2_over_h_per_nm_of_width": 7.22, "per_area_of_the_cross_section_per_fOhm_m2": 0.873, "the_bulk's_per_fOhm_m2": 1.23, "over_the_bulk's": 0.71, "over_the_bare_film's": 0.752, "quanta_with_the_chemical_potential_shifted_by_eV": {"-0.2": 7.17, "-0.1": 7.14, "+0.1": 7.6, "+0.2": 8.83}, "conductivity_over_the_bulk's_if_all_states_had_one_lifetime": 0.624}, "[001]": {"in_quanta_of_2e2_over_h_per_nm_of_width": 6.78, "per_area_of_the_cross_section_per_fOhm_m2": 0.819, "the_bulk's_per_fOhm_m2": 1.1, "over_the_bulk's": 0.746, "over_the_bare_film's": 0.775, "quanta_with_the_chemical_potential_shifted_by_eV": {"-0.2": 6.87, "-0.1": 6.75, "+0.1": 6.87, "+0.2": 7.87}, "conductivity_over_the_bulk's_if_all_states_had_one_lifetime": 0.624}}, "density_of_states_at_the_chemical_potential_per_eV_and_atom_of_the_conductor": 0.354, "the_bulk's_density_of_states": 0.44, "mean_of_the_two_faces'_work_functions_eV": 4.06, "adsorption_energy_eV_per_atom": -3.89}}, "agreement_on_the_conductance_per_area": {"[011]": {"range_across_methods_as_percent_of_their_mean": 3, "it_is": "below the bulk's in every method"}, "[001]": {"range_across_methods_as_percent_of_their_mean": 3, "it_is": "below the bulk's in every method"}}, "inside_the_film": {"about": "In r²SCAN. The shares of the conductance along [011] weigh each state by its projections on the atoms' spheres, which favour d orbitals.", "layers": 3, "spacings_of_the_top_layers_in_the_bulk_and_here_A": [[2.117, 2.129], [2.117, 2.099]], "the_cover": {"atoms_per_nm2": 5.6, "height_over_the_conductor's_highest_atom_A": 1.79, "bonds_within_1.25_times_its_shortest_A": {"Ti": [1.79]}, "percent_of_the_conductance": 0.3}, "percent_of_the_conductance_by_layer_from_the_top": [["Ti2N2", 21.1], ["Ti2N2", 41.1], ["Ti2N2", 37.5]]}, "structure_in_r²SCAN": {"repeat_A": [[2.9943, 2.9943, 0.0], [-2.9943, 2.9943, 0.0]], "currents'_directions": {"[011]": [1.0, 0.0, 0.0], "[001]": [0.707, 0.707, 0.0]}, "atoms_A": [["N", 1.57, 1.574, 7.337], ["Ti", 0.073, 0.077, 7.492], ["N", 0.073, 0.077, 9.531], ["Ti", 1.57, 1.574, 9.514], ["N", 1.57, 1.574, 11.616], ["Ti", 0.073, 0.077, 11.842], ["N", 1.57, 4.568, 7.337], ["Ti", 0.073, 3.071, 7.516], ["N", 0.073, 3.071, 9.52], ["Ti", 1.57, 4.568, 9.514], ["N", 1.57, 4.568, 11.616], ["Ti", 0.073, 3.071, 11.522], ["F", 0.073, 0.077, 13.636]]}, "run_times": ["r²SCAN relaxation of a bulk crystal, in VASP, 2 runs (2 atoms): 19 to 41 s each on 16 vCPUs (AMD EPYC).", "r²SCAN bands of a bulk crystal, in VASP (2 atoms): 343 s on 16 vCPUs (Intel Xeon).", "PBEsol relaxation of a bulk crystal, in VASP, 2 runs (2 atoms): 12 to 13 s each on 16 vCPUs (AMD EPYC, Intel Xeon).", "PBEsol bands of a bulk crystal, in VASP (2 atoms): 87 s on 16 vCPUs (Intel Xeon).", "RPBE relaxation of a bulk crystal, in VASP, 2 runs (2 atoms): 11 to 15 s each on 16 vCPUs (AMD EPYC, Intel Xeon).", "RPBE bands of a bulk crystal, in VASP (2 atoms): 105 s on 16 vCPUs (Intel Xeon).", "PBEsol relaxation of a film, in VASP, 9 runs (6 to 13 atoms): 58 to 1,956 s each on 16 vCPUs (AMD EPYC, Intel Xeon).", "r²SCAN relaxation of a film, in VASP, 2 runs (6 to 13 atoms): 111 to 463 s each on 16 vCPUs (AMD EPYC, Intel Xeon).", "r²SCAN single point of a film, in VASP, 5 runs (6 to 13 atoms): 104 to 539 s each on 16 vCPUs (AMD EPYC, Intel Xeon).", "r²SCAN bands of a film, in VASP, 2 runs (6 to 13 atoms): 1,125 to 3,706 s each on 16 vCPUs (AMD EPYC).", "r²SCAN single point of a bulk crystal, in VASP (2 atoms): 57 s on 16 vCPUs (Intel Xeon).", "PBEsol bands of a film, in VASP, 2 runs (6 to 13 atoms): 553 to 1,201 s each on 16 vCPUs (AMD EPYC).", "PBEsol single point of a bulk crystal, in VASP (2 atoms): 21 s on 16 vCPUs (Intel Xeon).", "RPBE bands of a film, in VASP, 2 runs (6 to 13 atoms): 630 to 1,326 s each on 16 vCPUs (AMD EPYC, Intel Xeon).", "RPBE single point of a bulk crystal, in VASP (2 atoms): 18 s on 16 vCPUs (Intel Xeon).", "r²SCAN relaxation of a molecule, in VASP, 2 runs (2 atoms): 22 to 31 s each on 16 vCPUs (AMD EPYC).", "r²SCAN single point of a molecule, in VASP (2 atoms): 42 s on 16 vCPUs (AMD EPYC).", "PBEsol single point of a film, in VASP (6 atoms): 42 s on 16 vCPUs (AMD EPYC).", "PBEsol relaxation of a molecule, in VASP, 2 runs (2 atoms): 6 to 47 s each on 16 vCPUs (AMD EPYC).", "PBEsol single point of a molecule, in VASP (2 atoms): 12 s on 16 vCPUs (AMD EPYC).", "RPBE single point of a film, in VASP (6 atoms): 59 s on 16 vCPUs (AMD EPYC).", "RPBE relaxation of a molecule, in VASP, 2 runs (2 atoms): 8 to 17 s each on 16 vCPUs (AMD EPYC).", "RPBE single point of a molecule, in VASP (2 atoms): 12 s on 16 vCPUs (AMD EPYC)."]}